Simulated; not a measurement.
{"formula": "Co2Pd8Pt", "space_group": "C2/m", "property": "relaxed structure and formation energy", "method": {"name": "r²SCAN", "program": "dft", "known_error": "On magnetic metals in our tests, it missed measured formation enthalpies by 0.08 eV per atom and volumes by 2% on average. Its competing phases and elements may have used any of our builds. Put on one zero, their energies agreed within 0.13 meV per atom in nine of ten, but about one magnetic run in fifty ended in another state."}, "notes": ["A learned potential took the relaxation's first steps, and DFT finished it. No distortion of lower symmetry was looked for, except any that an order of spins or orbitals brings, so the crystal may be unstable against one.", "The values with spin–orbit coupling rest on a further run, with no atom moved and the spins started along c. All the others leave it out.", "The hull is built from a list of measured and predicted phases of these elements, in the same method. Most of those were relaxed by a learned potential and then loosely by DFT, which in a few left the potential's cell as it was.", "In our tests the cohesive energies of 22 transition metals missed by 0.4 eV per atom on average, and a compound carries its elements' errors in proportion.", "The states at the Fermi level are averaged over about 0.1 eV.", "A label such as Pd1 counts that element's sites, in the structure's order.", "The formation energy is relative to ferromagnetic fcc Co (lower in r²SCAN than its usual form), fcc Pd (ferromagnetic in r²SCAN, unlike the real metal; the moments lower that metal by about 10 meV per Pd atom) and fcc Pt.", "Our list of phases has no other structure of this formula, so none was compared.", "r²SCAN puts the magnetic metals Cr, Fe and Co too low in energy beside many of their compounds, so one that has been made can seem unstable, most of all where that element is among its competing phases. In our tests, the formation energies of CoSb, Co₂P, Zr₂Co, HfCo₂, FeGe, FeSi and Cr₃Si lay about 0.1 to 0.2 eV per atom above measured ones, but those of Pt's alloys with Cr or Fe (CrPt₃, FePt, FePt₃ and Fe₃Pt) lay about as far below.", "r²SCAN can give a metal moments that are too large, or that the real one lacks, and can choose the wrong order."], "caution": "Some of these results are doubtful; see the notes after them.", "structure": {"cell": {"a": 13.954, "b": 3.872, "c": 6.091, "beta": 105.15}, "sites": [["Co", "4i", 0.2731, 0, 0.3649], ["Pd", "4i", 0.098, 0, 0.4595], ["Pd", "4i", 0.1825, 0, 0.9151], ["Pd", "4i", 0.3567, 0, 0.8015], ["Pd", "4i", 0.4517, 0, 0.2726], ["Pt", "2a", 0, 0, 0]], "relaxed_in": "r²SCAN", "before_relaxation": {"source": "a calculated one from the Alexandria database", "space_group": "C2/m", "cell": {"a": 14.019, "b": 3.887, "c": 6.16, "beta": 105.33}, "sites": [["Co", "4i", 0.271, 0, 0.3736], ["Pd", "4i", 0.0976, 0, 0.4614], ["Pd", "4i", 0.1838, 0, 0.9139], ["Pd", "4i", 0.3576, 0, 0.8019], ["Pd", "4i", 0.4514, 0, 0.2707], ["Pt", "2a", 0, 0, 0]]}}, "values": {"formation_energy_eV_per_atom": -0.018, "energy_above_hull_meV_per_atom": 26, "cohesive_energy_eV_per_atom": 4.38, "band_gap_eV": 0.0, "states_at_fermi_level_per_eV_per_atom": 0.91, "unenhanced_sommerfeld_coefficient_mJ_per_K2_per_mol_of_atoms": 2.15, "density_g_per_cm3": 12.17, "volume_Å3_per_atom": 14.44, "magnetic_order": "ferromagnetic", "kind_of_order_is_decided_in_this_method": false, "net_moment_μB_per_formula_unit": 7.09, "formation_energy_with_spin_orbit_eV_per_atom": -0.017, "band_gap_with_spin_orbit_eV": 0.0, "states_at_fermi_level_with_spin_orbit_per_eV_per_atom": 0.93, "dimensions_of_bonding": 3, "is_polar": false, "nearest_neighbours_Å": {"Co–Pd": 2.61, "Pd–Pd": 2.68, "Pd–Pt": 2.73}, "neighbours": {"Co": "10 Pd at 2.61 to 2.76 Å and 2 Co at 2.72 Å [cuboctahedron]", "Pd1": "3 Co (1 at 2.65 and 2 at 2.67 Å), 8 Pd at 2.68 to 2.90 Å and 1 Pt at 2.78 Å [cuboctahedron]", "Pd2": "8 Pd at 2.70 to 2.74 Å, 3 Co (1 at 2.70 and 2 at 2.76 Å) and 1 Pt at 2.73 Å [cuboctahedron]", "Pd3": "3 Co (1 at 2.61 and 2 at 2.66 Å), 7 Pd at 2.68 to 2.83 Å and 2 Pt at 2.82 Å [cuboctahedron]", "Pd4": "1 Co at 2.69 Å, 9 Pd at 2.73 to 2.83 Å and 2 Pt at 2.75 Å [cuboctahedron]", "Pt": "12 Pd at 2.73 to 2.82 Å [cuboctahedron]"}, "shortest_distances_of_other_pairs_Å": {"Pt–Pt": 3.87, "Co–Pt": 3.88}, "lowest_mixture_of_other_formulas": [{"formula": "CoPd8", "space_group": "I4/mmm", "share_of_atoms": 0.778, "formation_energy_eV_per_atom": -0.021, "structure_is_from": "OQMD"}, {"formula": "CoPdPt2", "space_group": "P4/mmm", "share_of_atoms": 0.142, "formation_energy_eV_per_atom": -0.133, "structure_is_by_analogy": true}, {"formula": "Co3Pt", "space_group": "P6_3/mmc", "share_of_atoms": 0.08, "formation_energy_eV_per_atom": -0.117, "structure_is_from": "the Materials Project"}], "energy_above_that_mixture_meV_per_atom": 26}, "notes_on_the_results": {"notes": ["The magnetic order is undecided, since the lowest states are too close to rank with confidence."]}, "run_times": {"relaxation_and_ground_state": ["The learned potential PET-OMat, first guess at the structure, which DFT may not use (11 atoms): 15 s on 4 vCPUs (AMD EPYC).", "r²SCAN single point, 2 runs (11 atoms): 41 s (336 k-points, light settings) and 48 s (72 k-points, spin-polarised) on 4 vCPUs (Intel Xeon).", "r²SCAN single point, 21 runs (spin-polarised): from 13 s (11 atoms, 336 k-points, light settings) to 3.1 min (44 atoms, 84 k-points, light settings) on 16 vCPUs, summing to 22 min.", "r²SCAN relaxation, 4 runs (spin-polarised): from 31 s (11 atoms, 240 k-points, 5 steps) to 6.5 min (44 atoms, 160 k-points, 4 steps) on 16 vCPUs, summing to 9.2 min.", "r²SCAN single point with band energies (11 atoms, 640 k-points, bands at 404 k-points, spin-polarised): 36 s on 16 vCPUs (AMD EPYC).", "r²SCAN single point with density of states (11 atoms, 135 k-points, 1,080-point k-mesh for the density of states, spin-polarised): 30 s on 16 vCPUs (AMD EPYC).", "r²SCAN+SOC single point with density of states (11 atoms, 135 k-points, 1,080-point k-mesh for the density of states): 59 s on 16 vCPUs (AMD EPYC).", "Together these used 9.1 vCPU-hours."]}}